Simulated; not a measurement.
{"formula": "Cu2GeS3", "space_group": "Cc", "property": "the elastic constants, and the bulk, shear and Young's moduli", "method": {"name": "small strains, starting from the crystal as relaxed in revTPSS", "program": "VASP 6.6.1", "run_in": "revTPSS", "as_run": ["VASP strained the relaxed crystal, in revTPSS."], "in_general": "The cell is strained slightly along each independent direction, its atoms are relaxed, and the elastic constants are read from the stresses, in the ground state's own method and magnetic order. The moduli are Hill's means for a dense polycrystal at 0 K. They say how a perfect crystal gives at first, and nothing of when it yields or breaks. Our DFT code, VASP or ABINIT gives the forces and stresses, and our own scripts fit the constants to them. Outside our DFT code they also relax the atoms, and they correct VASP's stress for its cutoff."}, "notes": ["VASP strained the relaxed crystal, in revTPSS."], "values": {"bulk_modulus_in_GPa": 77, "shear_modulus_in_GPa": 31, "Young's_modulus_in_GPa": 81}, "structure": {"cell": {"a": 6.427, "b": 11.233, "c": 6.458, "beta": 108.99}, "sites": [["Cu", "4a", 0, 0.0849, 0], ["Cu", "4a", 0.007, 0.2543, 0.5018], ["Ge", "4a", 0.0236, 0.4121, 0.0218], ["S", "4a", 0.3811, 0.0818, 0.1355], ["S", "4a", 0.3833, 0.2483, 0.6295], ["S", "4a", 0.3894, 0.4148, 0.1258]], "relaxed_in": "revTPSS", "starting_structure": "a calculated one from the Materials Project"}, "notes_on_the_results": {"notes": ["Elastic constants in GPa (atoms relaxed under strains of about 1%, x along a and y in the plane of a and b): C₁₁ = 129, C₁₂ = 55.1, C₁₃ = 47.9, C₂₂ = 133, C₂₃ = 49.4, C₃₃ = 127, C₄₄ = 25.4, C₅₅ = 26.2, C₆₆ = 35.0, C₁₅ = 11.8, C₂₅ = −11.5, C₃₅ = 0.5, C₄₆ = −10.1.", "A polycrystal, by Hill's mean: bulk modulus 77.1 GPa, shear modulus 30.8 GPa, Young's modulus 81.4 GPa, Poisson's ratio 0.32."]}, "run_times": {"this_calculation": ["The learned potential PET-OMat, finite-difference Hessian to precondition DFT's relaxation, 8 runs (12 atoms): 14 to 15 s each on 4 vCPUs (AMD EPYC), summing to 1.9 min.", "VASP, revTPSS relaxation in a fixed cell for the elastic constants, 8 runs (12 atoms, 9×9×9 k-mesh, 3 steps): 11 to 38 min each on 32 vCPUs, summing to 2.9 h.", "Together these used 93 vCPU-hours."]}}